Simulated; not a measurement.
{"formula": "AlO(OH)", "space_group": "Pnma", "property": "a first look at the mean thermal expansion and, from orthorhombic up, each axis's", "method": {"name": "quasi-harmonic phonons in a learned potential, starting from the crystal as relaxed in r²SCAN", "program": "the learned potential PET-MAD", "settings": {"potential": "PET-MAD"}, "run_in": "PET-MAD", "by_quantity": ["bulk modulus: PET-MAD, Reuss's bound at 300 K, on a structure that the potential relaxed and DFT didn't", "Grüneisen parameter: PET-MAD, quasi-harmonic to first order, on a structure that the potential relaxed and DFT didn't, at 300 K", "heat capacity: PET-MAD, quasi-harmonic to first order, at constant pressure, on a structure that the potential relaxed and DFT didn't, at 300 K", "linear thermal expansion: PET-MAD, quasi-harmonic to first order, on a structure that the potential relaxed and DFT didn't, at 300 K; a mean over directions", "mean linear thermal expansion: PET-MAD, quasi-harmonic to first order, on a structure that the potential relaxed and DFT didn't; a mean over directions"], "in_general": "The potential, not DFT, relaxes the crystal, whose phonons are calculated with it pulled and pushed. Grüneisen's relation gives the expansion, at the volume of 0 K. A potential's phonons can change erratically with strain. Which axis expands most is often wrong. The potential gives the forces and stresses. Our own scripts relax the crystal and take its compliance and force constants by finite differences, phonopy interpolates those, and the scripts sum over the modes.", "caveats": ["The phonons are on a dense mesh, with the crystal pulled and pushed a little. The axes are those of its cell in Pnma, with a = 9.43, b = 2.85 and c = 4.39 Å. The values along them are very unsure: the length of our pulls alone can part two equivalent directions by 10 × 10⁻⁶/K, as it did when hcp Zr was treated as orthorhombic. It leaves out electrons, spins, defects, melting and other changes of phase, and any anharmonicity beyond the modes' shift with strain.", "This first-order formula was chosen here over the full quasi-harmonic one because it matched measured expansions better, and this crystal may have been among those compared."]}, "structure": {"cell": {"a": 9.417, "b": 2.843, "c": 4.398}, "sites": [["Al", "4c", 0.1443, 0.25, 0.0466], ["O", "4c", 0.3014, 0.25, 0.7901], ["O", "4c", 0.4462, 0.25, 0.3035], ["H", "4c", 0.4114, 0.25, 0.0899]], "relaxed_in": "r²SCAN", "starting_structure": "a measured one from the Crystallography Open Database"}, "values": {"mean_linear_thermal_expansion_at_300_K_by_a_learned_potential_in_10⁻⁶/K": 8.4, "mean_linear_thermal_expansion_from_300_to_1000_K_by_a_learned_potential_in_10⁻⁶/K": 11.6, "mean_Grüneisen_parameter_at_300_K_by_a_learned_potential": 1.22, "thermal_pressure_coefficient_at_300_K_by_a_learned_potential_in_MPa/K": 3.63, "Reuss_bulk_modulus_at_300_K_by_a_learned_potential_in_GPa": "140.7 (and 147.2 at 0 K without vibrations)", "heat_capacity_at_constant_pressure_at_300_K_by_a_learned_potential_in_J/(K·mol_of_atoms)": 13.4, "thermal_expansion_along_a_at_300_K_by_a_learned_potential_in_10⁻⁶/K": 7.3, "thermal_expansion_along_b_at_300_K_by_a_learned_potential_in_10⁻⁶/K": 7.9, "thermal_expansion_along_c_at_300_K_by_a_learned_potential_in_10⁻⁶/K": 10.2}, "notes_on_the_results": {"notes": ["Thermal expansion, quasi-harmonic to first order, in the learned potential PET-MAD, which learned r²SCAN. The potential itself relaxed the crystal, to 7.36 Å³ per atom, and every value here is for that structure, which DFT didn't relax. The phonons are on a dense mesh, with the crystal pulled and pushed a little. The axes are those of its cell in Pnma, with a = 9.43, b = 2.85 and c = 4.39 Å. The values along them are very unsure: the length of our pulls alone can part two equivalent directions by 10 × 10⁻⁶/K, as it did when hcp Zr was treated as orthorhombic. It leaves out electrons, spins, defects, melting and other changes of phase, and any anharmonicity beyond the modes' shift with strain.", "At 300 K the mean linear coefficient is 8.4 × 10⁻⁶/K: 7.3 along a, 7.9 along b and 10.2 along c. The mean coefficient is 1.7 at 100 K, 5.7 at 200 K, 10.1 at 400 K, 11.2 at 500 K, 12.3 at 700 K, 12.8 at 1000 K and 12.9 at 1300 K, and averages 11.6 from 300 to 1000 K. The modes and the stiffness are kept as at 0 K, so a real crystal's coefficient usually rises further when hot.", "At 300 K the coefficient is the mean Grüneisen parameter, 1.22, times the heat capacity, 2.97 J/(K cm³), over three times the bulk modulus, 143.3 GPa by Reuss's bound, all at the volume that zero-point motion gives at 0 K. The first two multiply to the thermal pressure coefficient, by which the pressure rises at fixed volume: 3.63 MPa/K.", "The lowest third of the modes, at 312 cm⁻¹ on average and with 58% of their kinetic energy on O, have a Grüneisen parameter of 1.33, and add 4.8 × 10⁻⁶/K to the mean coefficient. For the middle third (535 cm⁻¹, 68% on O) those are 1.14 and 3.0, and for the highest (1500 cm⁻¹, 70% on H) 0.98 and 0.7.", "If the cell were held, the thermal pressure would grow by 3.79 along a, 4.07 along b and 3.30 along c, in MPa/K. The compliances that turn that into strain, at the volume of 0 K, are S₁₁ = 3.40, S₂₂ = 2.91, S₃₃ = 4.41, S₁₂ = −0.75, S₁₃ = −0.78 and S₂₃ = −0.34 per TPa.", "Zero-point motion changes the static crystal's volume by +0.66%, and warming to 300 K by a further +0.34%. That takes the bulk modulus from the static crystal's 147.2 GPa to 140.7. The heat capacity at 300 K is 13.3 J/(K·mol of atoms) at constant volume, and 13.4 at constant pressure."]}, "run_times": {"this_calculation": ["The learned potential PET-MAD, relaxation (16 atoms): 14 s on 4 vCPUs (AMD EPYC).", "The learned potential PET-MAD, relaxation, and quasi-harmonic phonons in supercells (16-atom unit cell): 9.0 min on 4 vCPUs (AMD EPYC).", "Together these used 37 vCPU-minutes."]}}